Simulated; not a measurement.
{"formula": "RbGdS2", "space_group": "R-3m", "property": "electric field gradients and quadrupole couplings", "method": {"name": "r²SCAN+rVV10", "program": "dft", "known_error": "In our tests on 74 crystals, none a known magnet or with a U, 83 quadrupole couplings lay typically 10% from the measured ones, but small ones can be far off, and in four salts with nearly degenerate d orbitals Fe's Mössbauer splittings were mostly 1.6 to 3 times too large."}, "notes": ["The gradients are for atoms at rest. Vzz is the tensor's principal value of largest size. A coupling is the size of eQVzz/h, for the isotope's tabulated quadrupole moment Q (Stone, IAEA, INDC(NDS)-0833, 2021).", "Spin–orbit coupling is left out, which can move the gradients at and beside Gd. In our tests it moved some heavy elements' by next to nothing, and Bi's in Bi₂Se₃ by over half.", "The gradient at Gd is less sure than the known error says: in our tests on three metals, Gd's was 0.4 to 1.6 times the measured one.", "The gradients are those of the magnetic state, whose order, uneven filling of the orbitals or slight distortion can give a site a gradient or an asymmetry that the structure's symmetry forbids. Where it makes a site's atoms differ, the largest is given. An NQR line leaves out the hyperfine field of that order, which would split it.", "The remaining notes are on the crystal's structure and ground state.", "The gap in r²SCAN+rVV10 is typically 20 to 30% too narrow, by our tests.", "r²SCAN+rVV10 can choose the wrong magnetic order, or give one to a crystal that really has none."], "structure": {"cell": {"a": 4.091, "c": 22.829}, "sites": [["Rb", "3a", 0, 0, 0], ["Gd", "3b", 0, 0, 0.5], ["S", "6c", 0, 0, 0.2318]], "relaxed_in": "r²SCAN+rVV10", "starting_structure": "a measured one from the Crystallography Open Database"}, "values": {"sites": {"Rb": {"Vzz_1e21_V_per_m2": -6.46, "asymmetry": 0.0, "Vzz_axis": "along c", "isotope": "87Rb", "quadrupole_coupling_size_MHz": 20.8, "highest_NQR_line_MHz": 10.4}, "Gd": {"Vzz_1e21_V_per_m2": 5.09, "asymmetry": 0.01, "isotope": "155Gd", "quadrupole_coupling_size_MHz": 156, "highest_NQR_line_MHz": 78.1}, "S": {"Vzz_1e21_V_per_m2": 0.01, "asymmetry": 0.69, "isotope": "33S", "quadrupole_coupling_size_MHz": 0.016, "highest_NQR_line_MHz": 0.009}}}, "ground_state": {"method": "r²SCAN+rVV10", "program": "dft", "energy_above_hull_meV_per_atom": 0, "magnetic_order": "antiferromagnetic"}, "run_times": {"this_property": ["r²SCAN+rVV10 single point with electric field gradients (8 atoms, 196 k-points, spin-polarised): 15 s on 16 vCPUs (AMD EPYC)."]}}